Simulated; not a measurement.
{"formula": "La6RhIr", "space_group": "P-31c", "property": "magnetic ground state among collinear orders", "method": {"name": "r²SCAN", "program": "dft", "known_error": "On metals with no moment on V to Ni or in an f shell in our tests, it told rightly whether a magnet has a net moment or is an antiferromagnet in 4 of 7, gave moments to 7 of 18 that have no magnetic order, and made weak magnets' moments several times too large. Its competing phases and elements may have used any of our builds. Put on one zero, their energies agreed within 0.13 meV per atom in nine of ten, but about one magnetic run in fifty ended in another state."}, "notes": ["The values leave out spin–orbit coupling."], "structure": {"cell": {"a": 6.968, "c": 13.486}, "sites": [["La", "12i", -0.0004, 0.3348, 0.6247], ["Rh", "2b", 0, 0, 0], ["Ir", "2c", "1/3", "2/3", 0.25]], "relaxed_in": "r²SCAN", "starting_structure": "a calculated one from the Alexandria database"}, "values": {"magnetic_order": "none", "kind_of_order_is_decided_in_this_method": true, "net_moment_μB_per_formula_unit": 0.0}, "ground_state": {"method": "r²SCAN", "program": "dft", "energy_above_hull_meV_per_atom": 61}, "notes_on_the_results": {"notes": ["No lower state came from starting with parallel or opposed spins."]}}